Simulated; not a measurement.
{"formula": "La2MnSb4", "space_group": "P-4m2", "property": "magnetic moments under pressure", "method": {"name": "r²SCAN+rVV10, from cells of slightly less and more volume with the shape and atoms relaxed, at 0 K", "program": "dft", "known_error": "In our tests of r²SCAN on three strongly magnetic metals, the net moment's fall with pressure was within 12% of the measured one in two of them, but three times too small in YFe₂, and in 29 crystals whose d ln m/d ln V was 1 or more, another meta-GGA found no magnetic order in half, and typically differed by a factor of two in the rest."}, "notes": ["The values leave out spin–orbit coupling.", "The remaining notes are on the crystal's structure and ground state.", "r²SCAN+rVV10 can give a metal moments that are too large, or that the real one lacks, and can choose the wrong order."], "values": {"log_moment_slope_with_log_volume": 0.26, "hydrostatic_bulk_modulus_GPa": 57.4}, "structure": {"cell": {"a": 4.428, "c": 10.388}, "sites": [["La", "2g", 0, 0.5, 0.2524], ["Mn", "1a", 0, 0, 0], ["Sb", "1c", 0.5, 0.5, 0.5], ["Sb", "1d", 0, 0, 0.5], ["Sb", "2g", 0, 0.5, 0.8562]], "relaxed_in": "r²SCAN+rVV10", "starting_structure": "a calculated one from the Materials Project"}, "ground_state": {"method": "r²SCAN+rVV10", "program": "dft", "energy_above_hull_meV_per_atom": 36, "magnetic_order": "ferromagnetic"}, "notes_on_the_results": {"notes": ["With 2% less and more volume (steps of 0.02 in ln V), and the shape and atoms relaxed, in the same magnetic order, the pressure changes by +1.20 and −1.10 GPa, which is a bulk modulus of 57.4 GPa. Each 1% of volume changes a by 0.17% and c by 0.66%.", "The integral of the spin density's size, which is 0.71 μB per atom, changes by −0.50% when squeezed and by +0.53% when stretched, so d ln m/d ln V is 0.26. The net moment changes by −0.004 and +0.006 μB per formula unit."]}, "run_times": {"this_property": ["r²SCAN+rVV10 relaxation in a fixed cell, 7 runs (7 atoms, 432 k-points, spin-polarised): from 14 s (1 step) to 39 s (3 steps) on 16 vCPUs, summing to 2.8 min."]}}